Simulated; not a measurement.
{"formula": "Rb2Mg3Br8", "space_group": "C2/m", "property": "relaxed structure and formation energy", "method": {"name": "r²SCAN+rVV10", "program": "dft"}, "notes": ["A learned potential took the relaxation's first steps, and DFT finished it. No distortion of lower symmetry was looked for, except any that an order of spins or orbitals brings, so the crystal may be unstable against one.", "The hull is built from a list of measured and predicted phases of these elements, in the same method. Most of those were relaxed by a learned potential and then loosely by DFT, which in a few left the potential's cell as it was.", "A label such as Mg1 counts that element's sites, in the structure's order.", "The formation energy is relative to bcc Rb, hcp Mg and solid Br₂.", "Our list of phases has no other structure of this formula, so none was compared.", "The gap of a halide in r²SCAN+rVV10 is typically 25 to 35% too narrow, by our tests."], "structure": {"cell": {"a": 16.316, "b": 7.903, "c": 6.853, "beta": 107.03}, "sites": [["Rb", "4i", 0.2598, 0, 0.8306], ["Mg", "2a", 0, 0, 0], ["Mg", "4h", 0, 0.2608, 0.5], ["Br", "4i", 0.0954, 0, 0.3964], ["Br", "4i", 0.3962, 0, 0.5538], ["Br", "8j", 0.0925, 0.2362, 0.8896]], "relaxed_in": "r²SCAN+rVV10", "before_relaxation": {"source": "a calculated one from the Alexandria database", "space_group": "C2/m", "cell": {"a": 16.61, "b": 8.1, "c": 6.999, "beta": 107.24}, "sites": [["Rb", "4i", 0.2632, 0, 0.8293], ["Mg", "2a", 0, 0, 0], ["Mg", "4h", 0, 0.26, 0.5], ["Br", "4i", 0.094, 0, 0.396], ["Br", "4i", 0.3978, 0, 0.5483], ["Br", "8j", 0.0923, 0.2308, 0.8862]]}}, "values": {"formation_energy_eV_per_atom": -1.779, "energy_above_hull_meV_per_atom": 37, "cohesive_energy_eV_per_atom": 3.24, "band_gap_eV": 4.52, "gap_is_direct": false, "least_direct_gap_eV": 4.6, "density_g_per_cm3": 3.47, "volume_Å3_per_atom": 32.5, "magnetic_order": "none", "dimensions_of_bonding": 3, "is_polar": false, "nearest_neighbours_Å": {"Mg–Br": 2.63, "Rb–Br": 3.32}, "neighbours": {"Rb": "6 Br at 3.32 to 3.43 Å [distorted RbBr₆ trigonal prism]", "Mg1": "6 Br (4 at 2.65 and 2 at 2.71 Å) [MgBr₆ octahedron, angles 85 to 95°]", "Mg2": "6 Br (2 at 2.63, 2 at 2.66 and 2 at 2.80 Å) [MgBr₆ octahedron, angles 83 to 96°]", "Br1": "3 Mg (1 at 2.71 and 2 at 2.80 Å) and 1 Rb at 3.37 Å", "Br2": "2 Mg at 2.63 Å (92° apart) and 1 Rb at 3.32 Å", "Br3": "2 Mg at 2.65 and 2.66 Å (98° apart) and 2 Rb at 3.34 and 3.43 Å"}, "shortest_distances_of_other_pairs_Å": {"Mg–Mg": 3.78}, "lowest_mixture_of_other_formulas": [{"formula": "RbMgBr3", "space_group": "P6_3/mmc", "share_of_atoms": 0.769, "formation_energy_eV_per_atom": -1.848, "structure_is_by_analogy": true}, {"formula": "MgBr2", "space_group": "P-3m1", "share_of_atoms": 0.231, "formation_energy_eV_per_atom": -1.71, "structure_is_from": "the Materials Project"}], "energy_above_that_mixture_meV_per_atom": 37}, "notes_on_the_results": {"notes": ["Through its 6 Br, each Mg shares edges with 4 Mg. That count leaves out Rb.", "The relaxed crystal is itself among the listed phases, one from Alexandria.", "No moments survive from a start with parallel spins.", "The band gap is indirect, from the zone-boundary point k = (1, 0, −0.5) to Γ. The least direct gap lies at Γ. Here k is in the reciprocal axes of the conventional cell."], "on_the_method": {"known_error": "On compounds with a large volume per atom in our tests, it missed measured formation enthalpies by 0.06 eV per atom and volumes by 1.7% on average. Its competing phases and elements may have used any of our builds. Put on one zero, their energies agreed within 0.13 meV per atom in nine of ten, but about one magnetic run in fifty ended in another state."}}, "run_times": {"relaxation_and_ground_state": ["The learned potential PET-MAD, first guess at the structure, which DFT may not use (13 atoms): 10 s on 4 vCPUs (Intel Xeon).", "r²SCAN+rVV10 single point (13 atoms, 24 k-points, spin-polarised): 11 s on 4 vCPUs (AMD EPYC).", "r²SCAN+rVV10 single point (13 atoms, 120 k-points): 7 s on 16 vCPUs (AMD EPYC).", "r²SCAN+rVV10 relaxation (13 atoms, 24 k-points, 5 steps): 11 s on 16 vCPUs (Intel Xeon).", "r²SCAN+rVV10 single point with band energies, 2 runs (13 atoms, 24 k-points): 5 s (bands at 20 k-points) and 16 s (bands at 79 k-points) on 16 vCPUs.", "Together these used 12 vCPU-minutes."]}}